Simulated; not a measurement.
{"material": "Al0.75Sc0.25N with Mg on 2.08% of the cation sites and Si on 2.08% of the cation sites, stress-free", "wanted": "its permittivity, stiffness and piezoelectric constants", "series": ["Al0.75Sc0.25N with 1 Mg on cation sites and 1 X on cation sites, in a cell of 48 formula units, stress-free: the element X changes", "Al0.75Sc0.25N with 1 X on cation sites and 1 Si on cation sites, in a cell of 48 formula units, stress-free: the element X changes", "Al0.75Sc0.25N with n Mg on cation sites and n Si on cation sites, in a cell of 48 formula units, stress-free: the number n changes"], "method": "Plane-wave PAW DFT in our DFT code, at 0 K, in a neutral periodic cell of 48 formula units, Al34Sc12SiMgN48, with a smooth cutoff centred at 570 eV (510 in HSE06). Structures were searched with the learned potential PET-MAD, and relaxed on the forces of r²SCAN+rVV10. The cations are in one fixed quasi-random arrangement. The cell's a and c are relaxed, and it keeps its hexagonal shape. Values in r²SCAN, PBEsol, LDA and HSE06 are each relaxed again in that functional, on its own lattice. Gaps are between the last filled and the first empty level on four k-points that include Γ, after a search for lower electronic states. Optical permittivities and Born charges are by perturbation theory, on k-points that our DFT code refines. The ions' harmonic response, the stiffness and the Berry phases are by finite differences on the k-point (¼, ¼, ¼), and in HSE06 on those four points.", "definitions": "Permittivities are relative and at fixed strain, stiffnesses are at fixed field, and piezoelectric constants are the proper ones. All are those of one domain, with no part from moving walls, hopping defects or a change of phase. Axis 3 is c, from a cation to the anion that it bonds along c, and the tensors are averaged about it. d33f = e33/C33 and e31f = e31 − e33·C13/C33 are a clamped film's, kt² = e33²/(e33² + ε₀·ε33·C33), and the sound speed is the longitudinal one at open circuit. The effective polar frequency is that at which one vibration with all the Born charges' strength would give the ions' part of the permittivity. The shifts are means along axis 3, for a field or a strain along it, and linearity is tested only there. Coordinations are Hoppe's effective ones.", "known_errors": ["Mean errors of r²SCAN+rVV10 against measurements at room temperature, with marks that were set beforehand: undoped wurtzites' stiffness, 5% on 15 values (mark 10%); undoped wurtzites' piezoelectric constants, 17% on 6 values (mark 20%); undoped wurtzites' static permittivity, 8% on 5 values (mark 15%); AlScN's stiffness, 5% on 14 values (mark 10%) and 8% on 6 changes with doping (mark 50%); AlScN's piezoelectric constants e, 10% on 11 values (mark 20%) and 22% on 2 changes with doping (mark 50%); AlScN's piezoelectric constants d, 13% on 7 values (mark 30%); d33 in wurtzite alloys other than AlScN, 57% on 4 values (mark 30%), which misses; their gain in d33, 37% on 6 changes with doping (mark 50%); AlN alloys' coupling, 36% on 7 values (mark 30%) and 65% on 2 changes with doping (mark 50%), which misses; AlN alloys' sound speed, 6% on 5 values (mark 7%) and 20% on 3 changes with doping (mark 50%); AlN alloys' static permittivity, 19% on 8 values (mark 20%); wurtzites' optical permittivity, 12% on 11 values (mark 10%) and 37% on 5 changes with doping (mark 50%), which misses.", "For AlN and its alloys alone, the sizes were off by these amounts: static permittivity −35 to +15% (9 values); constants e −13 to +24% (14 values); constants d −22 to +28% (9 values); coupling −4 to +94% (7 values); stiffness −16 to +14% (19 values); optical permittivity −6 to −3% (3 values).", "Most alloys' measured values are films' or resonators', and laboratories differ by up to about half, so that error may not all be the method's. Strained films, GaN's piezoelectric constants and hosts other than AlN, GaN and ZnO weren't checked against measurements.", "Against denser k-meshes, in three alloys, the semilocal permittivities, stiffnesses and e33 moved by 0.2% at most, and the shears' e by under 2%.", "In 8 polar cells VASP, along our DFT code's patterns of shifts, differed on average by 12.6% in the ions' part of ε33, 1.2% in e33 and 0.3% in C33.", "In 12 nitride alloys, the standard deviation between two or three quasi-random arrangements was 0 to 8% in e33, 1 to 12% in d33f and 0 to 5% in ε33."], "phases": {"wurtzite": {"static_permittivity_33": {"r²SCAN+rVV10": 11.92, "r²SCAN": 11.94, "PBEsol": 12.75, "LDA": 12.52, "HSE06": 11.8}, "static_permittivity_11": {"r²SCAN+rVV10": 9.07, "r²SCAN": 9.11, "PBEsol": 9.62, "LDA": 9.43, "HSE06": 8.92}, "optical_permittivity_33": {"r²SCAN+rVV10": 5.01, "r²SCAN": 4.99, "PBEsol": 5.48, "LDA": 5.41, "HSE06": 4.8}, "optical_permittivity_11": {"r²SCAN+rVV10": 4.79, "r²SCAN": 4.77, "PBEsol": 5.2, "LDA": 5.14, "HSE06": 4.6}, "e33_C_per_m2": {"r²SCAN+rVV10": 2.17, "r²SCAN": 2.1, "PBEsol": 2.28, "LDA": 2.41, "HSE06": 2.19}, "e31_C_per_m2": {"r²SCAN+rVV10": -0.7, "r²SCAN": -0.67, "PBEsol": -0.72, "LDA": -0.76, "HSE06": -0.69}, "e15_C_per_m2": {"r²SCAN+rVV10": -0.28, "r²SCAN": -0.27, "PBEsol": -0.29, "LDA": -0.31, "HSE06": -0.28}, "d33_pm_per_V": {"r²SCAN+rVV10": 14.0, "r²SCAN": 13.1, "PBEsol": 17.2, "LDA": 18.0, "HSE06": 14.1}, "d31_pm_per_V": {"r²SCAN+rVV10": -5.2, "r²SCAN": -4.9, "PBEsol": -6.4, "LDA": -6.7, "HSE06": -5.3}, "d15_pm_per_V": {"r²SCAN+rVV10": -2.7, "r²SCAN": -2.6, "PBEsol": -3.1, "LDA": -3.1, "HSE06": -2.6}, "d33f_pm_per_V": {"r²SCAN+rVV10": 8.64, "r²SCAN": 8.27, "PBEsol": 10.05, "LDA": 10.3, "HSE06": 8.75}, "e31f_C_per_m2": {"r²SCAN+rVV10": -1.81, "r²SCAN": -1.71, "PBEsol": -2.0, "LDA": -2.15, "HSE06": -1.81}, "thickness_coupling_kt2_percent": {"r²SCAN+rVV10": 15.1, "r²SCAN": 14.1, "PBEsol": 16.9, "LDA": 18.3, "HSE06": 15.5}, "C33_GPa": {"r²SCAN+rVV10": 252, "r²SCAN": 254, "PBEsol": 227, "LDA": 234, "HSE06": 250}, "C11_GPa": {"r²SCAN+rVV10": 329, "r²SCAN": 328, "PBEsol": 309, "LDA": 324, "HSE06": 331}, "C12_GPa": {"r²SCAN+rVV10": 147, "r²SCAN": 143, "PBEsol": 143, "LDA": 153, "HSE06": 146}, "C13_GPa": {"r²SCAN+rVV10": 128, "r²SCAN": 125, "PBEsol": 127, "LDA": 135, "HSE06": 128}, "C44_GPa": {"r²SCAN+rVV10": 104, "r²SCAN": 104, "PBEsol": 97, "LDA": 101, "HSE06": 106}, "sound_speed_along_c_km_per_s": {"r²SCAN+rVV10": 9.39, "r²SCAN": 9.4, "PBEsol": 9.04, "LDA": 9.12, "HSE06": 9.39}, "gap_eV": {"r²SCAN+rVV10": 3.89, "r²SCAN": 3.92, "PBEsol": 3.41, "LDA": 3.39, "HSE06": 4.8}, "lattice_constants_A": {"r²SCAN+rVV10": [3.219, 5.008], "r²SCAN": [3.222, 5.02], "PBEsol": [3.225, 5.001], "LDA": [3.201, 4.953], "HSE06": [3.22, 5.006]}, "what_explains_them_in_r²SCAN+rVV10": {"c_over_a": 1.556, "mean_u": 0.3903, "least_and_most_buckling_of_a_column_A": [0.34, 0.63], "volume_per_cation_site_A3": 22.47, "density_g_per_cm3": 3.359, "by_element": {"Al": {"coordination": 4.0, "bond_A": 1.901, "bader_charge_e": 2.5, "born_charge_11_33_e": [2.61, 2.73], "shift_against_N_pm_per_MV_per_cm": 0.25, "shift_against_N_pm_per_percent_of_strain": 0.99}, "Sc": {"coordination": 4.0, "bond_A": 2.072, "bader_charge_e": 1.88, "born_charge_11_33_e": [2.97, 3.25], "shift_against_N_pm_per_MV_per_cm": 0.43, "shift_against_N_pm_per_percent_of_strain": 2.25}, "Mg": {"coordination": 4.0, "bond_A": 2.054, "bader_charge_e": 1.69, "born_charge_11_33_e": [1.89, 1.91], "shift_against_N_pm_per_MV_per_cm": 0.28, "shift_against_N_pm_per_percent_of_strain": 1.15}, "Si": {"coordination": 4.0, "bond_A": 1.79, "bader_charge_e": 3.13, "born_charge_11_33_e": [3.22, 3.38], "shift_against_N_pm_per_MV_per_cm": 0.18, "shift_against_N_pm_per_percent_of_strain": 0.45}, "N": {"coordination": 3.8, "bond_A": 1.927, "bader_charge_e": -2.34, "born_charge_11_33_e": [-2.7, -2.86]}}, "largest_shear_stress_that_the_held_shape_leaves_GPa": 0.9, "effective_polar_frequency_11_33_per_cm": [625, 520], "ions'_part_of_the_permittivity_33": {"linear": 6.91, "between fields of ±1 MV/cm": 6.9}, "with_the_ions_clamped": {"e33_C_per_m2": -0.51, "C33_GPa": 389}, "ions'_part_of_e33_C_per_m2": {"linear": 2.68, "between strains of ±0.5%": 2.68}}}}, "changes": {"from": "AlN with Sc on 25% of the cation sites, stress-free", "the wurtzite phase's static permittivity along c": {"r²SCAN+rVV10": -0.05, "r²SCAN": -0.04, "PBEsol": -0.05, "LDA": -0.06, "HSE06": -0.06, "methods_agree_on_the_sign": "too close to tell"}, "the wurtzite phase's e33, in C/m²": {"r²SCAN+rVV10": -0.08, "r²SCAN": -0.07, "PBEsol": -0.08, "LDA": -0.08, "HSE06": -0.08, "methods_agree_on_the_sign": "yes"}, "the wurtzite phase's d33 with its plane clamped, in pm/V": {"r²SCAN+rVV10": -0.42, "r²SCAN": -0.39, "PBEsol": -0.5, "LDA": -0.54, "HSE06": -0.45, "methods_agree_on_the_sign": "yes"}, "the wurtzite phase's thickness coupling kt², in %": {"r²SCAN+rVV10": -1.0, "r²SCAN": -0.9, "PBEsol": -1.1, "LDA": -1.2, "HSE06": -1.1, "methods_agree_on_the_sign": "yes"}, "the wurtzite phase's C33, in GPa": {"r²SCAN+rVV10": 4, "r²SCAN": 3, "PBEsol": 3, "LDA": 4, "HSE06": 4, "methods_agree_on_the_sign": "yes"}}, "r²SCAN+rVV10_structure_of_the_wurtzite_phase": {"cell_A": [[9.657, 0.0, 0.0], [0.0, 11.151, 0.0], [0.0, 0.0, 10.016]], "fractional_positions": {"Al": "0.9986 0.0042 0.0014; 0.1621 0.2508 0.0033; 0.9989 0.1637 0.2510; 0.1604 0.4098 0.2476; 0.9929 0.0017 0.5019; 0.1539 0.2532 0.5008; 0.9960 0.1695 0.7532; 0.1581 0.4129 0.7541; 0.0008 0.4974 0.9968; 0.1570 0.9200 0.2573; 0.9942 0.4982 0.5049; 0.1548 0.7525 0.5080; 0.9890 0.6647 0.7479; 0.1581 0.9207 0.7476; 0.3309 0.1731 0.2629; 0.5041 0.4109 0.2572; 0.5092 0.2491 0.4989; 0.3323 0.4957 0.0071; 0.5027 0.7481 0.9975; 0.5080 0.9212 0.2584; 0.5109 0.7504 0.5055; 0.5055 0.9127 0.7457; 0.8365 0.2473 0.9990; 0.6702 0.1626 0.2583; 0.6752 0.9980 0.5042; 0.8348 0.2513 0.5032; 0.6741 0.1660 0.7480; 0.6649 0.5025 0.9955; 0.8365 0.7496 0.0003; 0.8363 0.9194 0.2534; 0.6787 0.5016 0.5047; 0.8356 0.7501 0.5042; 0.6785 0.6708 0.7550; 0.8395 0.9163 0.7493", "Sc": "0.1559 0.7519 0.9896; 0.3309 0.9985 0.0083; 0.5031 0.2537 0.0028; 0.3327 0.9944 0.4826; 0.3284 0.1637 0.7360; 0.5032 0.4187 0.7380; 0.3314 0.6741 0.2428; 0.3260 0.4975 0.4836; 0.3322 0.6689 0.7420; 0.6733 0.9950 0.9945; 0.8358 0.4125 0.2458; 0.6695 0.6706 0.2426", "Mg": "0.0011 0.6679 0.2531", "Si": "0.8373 0.4167 0.7545", "N": "0.9991 0.0037 0.1927; 0.1643 0.2452 0.1950; 0.9948 0.1653 0.4426; 0.1436 0.4105 0.4364; 0.9959 0.0079 0.6912; 0.1466 0.2558 0.6890; 0.9990 0.1693 0.9429; 0.1662 0.4149 0.9440; 0.0102 0.4944 0.1808; 0.1649 0.7672 0.1909; 0.9975 0.6616 0.4618; 0.1447 0.9118 0.4453; 0.9894 0.4926 0.7003; 0.1469 0.7560 0.7021; 0.9820 0.6541 0.9352; 0.1549 0.9295 0.9342; 0.3330 0.0045 0.2285; 0.5025 0.2453 0.2137; 0.3300 0.1844 0.4557; 0.5195 0.4144 0.4517; 0.3333 0.9816 0.6928; 0.5152 0.2421 0.6883; 0.3233 0.1733 0.9444; 0.4990 0.4288 0.9427; 0.3336 0.4829 0.2049; 0.5013 0.7686 0.1844; 0.3324 0.6847 0.4610; 0.5213 0.9102 0.4460; 0.3141 0.4916 0.6884; 0.5199 0.7496 0.6933; 0.3412 0.6584 0.9567; 0.4990 0.9053 0.9327; 0.6689 0.0026 0.2034; 0.8329 0.2353 0.1877; 0.6737 0.1639 0.4494; 0.8341 0.4144 0.4527; 0.6734 0.0003 0.6974; 0.8344 0.2623 0.6971; 0.6796 0.1714 0.9340; 0.8327 0.4135 0.9341; 0.6555 0.4918 0.1822; 0.8366 0.7647 0.1855; 0.6718 0.6637 0.4523; 0.8350 0.9151 0.4454; 0.6957 0.5037 0.6983; 0.8338 0.7541 0.6938; 0.6700 0.6673 0.9468; 0.8507 0.9095 0.9367"}}, "run_times": ["one phase's search with PET-MAD, and its r²SCAN+rVV10 relaxations in our DFT code, 2 runs (96 atoms): 128 to 294 s each on 8 vCPUs (Intel Xeon).", "r²SCAN+rVV10 relaxations and responses to fields and strains, for 1 phase, in our DFT code (96 atoms): 699 s on 16 vCPUs (Intel Xeon).", "the phases relaxed again in r²SCAN, in our DFT code, with steps from PET-MAD (96 atoms): 45 s on 8 vCPUs (AMD EPYC).", "r²SCAN relaxations and responses to fields and strains, for 1 phase, in our DFT code (96 atoms): 686 s on 16 vCPUs (Intel Xeon).", "the phases relaxed again in PBEsol, in our DFT code, with steps from PET-MAD (96 atoms): 75 s on 8 vCPUs (Intel Xeon).", "PBEsol relaxations and responses to fields and strains, for 1 phase, in our DFT code (96 atoms): 239 s on 16 vCPUs (AMD EPYC).", "the phases relaxed again in LDA, in our DFT code, with steps from PET-MAD (96 atoms): 41 s on 8 vCPUs (Intel Xeon).", "LDA relaxations and responses to fields and strains, for 1 phase, in our DFT code (96 atoms): 182 s on 16 vCPUs (AMD EPYC).", "HSE06 relaxations and responses to fields and strains, for 1 phase, in our DFT code (96 atoms): 3,938 s on 16 vCPUs (AMD EPYC)."]}